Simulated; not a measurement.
{"formula": "MnB4", "space_group": "Pnnm", "property": "the elastic constants, and the bulk, shear and Young's moduli", "method": {"name": "small strains, starting from the crystal as relaxed in r²SCAN+D3", "program": "our DFT code", "run_in": "r²SCAN+D3", "as_run": ["Our DFT code strained the relaxed crystal, in r²SCAN+D3."], "in_general": "The cell is strained slightly along each independent direction, its atoms are relaxed, and the elastic constants are read from the stresses, in the ground state's own method and magnetic order. The moduli are Hill's means for a dense polycrystal at 0 K. They say how a perfect crystal gives at first, and nothing of when it yields or breaks. Our DFT code, VASP or ABINIT gives the forces and stresses, and our own scripts fit the constants to them. Outside our DFT code they also relax the atoms, and they correct VASP's stress for its cutoff."}, "notes": ["Our DFT code strained the relaxed crystal, in r²SCAN+D3."], "values": {"bulk_modulus_in_GPa": 286, "shear_modulus_in_GPa": 269, "Young's_modulus_in_GPa": 615}, "structure": {"cell": {"a": 4.576, "b": 5.324, "c": 2.926}, "sites": [["Mn", "2a", 0, 0, 0], ["B", "4g", 0.1659, 0.3696, 0], ["B", "4g", 0.2351, 0.6838, 0]], "relaxed_in": "r²SCAN+D3", "starting_structure": "a calculated one from the Materials Project"}, "notes_on_the_results": {"notes": ["Elastic constants in GPa (atoms relaxed under strains of about 2%, x along a and y in the plane of a and b): C₁₁ = 567, C₁₂ = 84.7, C₁₃ = 112, C₂₂ = 954, C₂₃ = 87.7, C₃₃ = 547, C₄₄ = 261, C₅₅ = 264, C₆₆ = 251.", "A polycrystal, by Hill's mean: bulk modulus 286 GPa, shear modulus 269 GPa, Young's modulus 615 GPa, Poisson's ratio 0.14."]}, "run_times": {"this_calculation": ["Our DFT code, r²SCAN+D3 relaxation in a fixed cell for the elastic constants, 7 runs (20 atoms, 13×13×13 k-mesh, spin-polarised): from 5.8 min (3 steps) to 19 min (5 steps) on 16 vCPUs, summing to 80 min."]}}